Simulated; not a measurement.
{"formula": "RbBiCl14", "space_group": "P1", "property": "electric field gradients and quadrupole couplings", "method": {"name": "r²SCAN+rVV10", "program": "dft", "known_error": "In our tests on 74 crystals, 83 quadrupole couplings of various elements lay typically 10% from the measured ones, and within 25% four times in five, though small ones can be far off."}, "notes": ["The gradients are for atoms at rest. Vzz is the tensor's principal value of largest size. A coupling is the size of eQVzz/h, for the isotope's tabulated quadrupole moment Q (Stone, IAEA, INDC(NDS)-0833, 2021, and for Bi arXiv:2503.19488). A site's number counts its element's sites in the structure's order. The gradients are calculated with harder PAW data than usual, which can change the gradients at elements other than Bi by about a tenth.", "Spin–orbit coupling is left out, which can move the gradients at and beside Bi. In our tests it moved some heavy elements' by next to nothing, and Bi's in Bi₂Se₃ by over half.", "The remaining notes are on the crystal's structure and ground state.", "The gap of a halide in r²SCAN+rVV10 is typically 25 to 35% too narrow, by our tests."], "caution": "Some of these results are doubtful; see the notes after them.", "structure": {"cell": {"a": 8.79, "b": 8.949, "c": 8.636, "alpha": 82.14, "beta": 64.01, "gamma": 50.38}, "sites": [["Rb", "1a", 0, 0, 0], ["Bi", "1a", 1.1018, 0.4382, 0.2612], ["Cl", "1a", 0.0993, 0.2093, 0.6086], ["Cl", "1a", 0.0522, 0.7935, 0.6556], ["Cl", "1a", -0.0881, 0.1827, 0.3931], ["Cl", "1a", 0.2963, 0.0807, 0.1028], ["Cl", "1a", 0.1476, 0.318, 0.7584], ["Cl", "1a", 0.4454, 0.3317, 0.2584], ["Cl", "1a", 0.547, 0.6206, 0.9233], ["Cl", "1a", 0.1993, 0.5037, 0.954], ["Cl", "1a", 0.5628, 0.6967, 0.6889], ["Cl", "1a", 0.7477, 0.9033, -0.1469], ["Cl", "1a", 0.6203, 0.748, 0.3169], ["Cl", "1a", 0.4897, 0.6259, 0.3011], ["Cl", "1a", 0.8541, 0.8323, 0.3529], ["Cl", "1a", 0.6256, 0.2816, 0.6127]], "relaxed_in": "r²SCAN+rVV10", "starting_structure": "a calculated one from the Alexandria database"}, "values": {"sites": {"Rb": {"Vzz_1e21_V_per_m2": 1.42, "asymmetry": 0.91, "isotope": "87Rb", "quadrupole_coupling_size_MHz": 4.57, "highest_NQR_line_MHz": 2.58}, "Bi": {"Vzz_1e21_V_per_m2": -17.1, "asymmetry": 0.48, "Vzz_axis": "at 56° to its shortest bond (to Cl)", "isotope": "209Bi", "quadrupole_coupling_size_MHz": 175, "highest_NQR_line_MHz": 28.6}, "Cl1": {"Vzz_1e21_V_per_m2": 48.6, "asymmetry": 0.12, "isotope": "35Cl", "quadrupole_coupling_size_MHz": 96.1, "highest_NQR_line_MHz": 48.1}, "Cl2": {"Vzz_1e21_V_per_m2": 51.1, "asymmetry": 0.05, "isotope": "35Cl", "quadrupole_coupling_size_MHz": 101, "highest_NQR_line_MHz": 50.5}, "Cl3": {"Vzz_1e21_V_per_m2": 50.0, "asymmetry": 0.06, "isotope": "35Cl", "quadrupole_coupling_size_MHz": 98.8, "highest_NQR_line_MHz": 49.5}, "Cl4": {"Vzz_1e21_V_per_m2": -9.57, "asymmetry": 0.48, "isotope": "35Cl", "quadrupole_coupling_size_MHz": 18.9, "highest_NQR_line_MHz": 9.81}, "Cl5": {"Vzz_1e21_V_per_m2": 56.8, "asymmetry": 0.04, "isotope": "35Cl", "quadrupole_coupling_size_MHz": 112, "highest_NQR_line_MHz": 56.1}, "Cl6": {"Vzz_1e21_V_per_m2": 15.6, "asymmetry": 0.18, "isotope": "35Cl", "quadrupole_coupling_size_MHz": 30.7, "highest_NQR_line_MHz": 15.5}, "Cl7": {"Vzz_1e21_V_per_m2": 54.5, "asymmetry": 0.06, "isotope": "35Cl", "quadrupole_coupling_size_MHz": 108, "highest_NQR_line_MHz": 53.9}, "Cl8": {"Vzz_1e21_V_per_m2": 16.1, "asymmetry": 0.32, "isotope": "35Cl", "quadrupole_coupling_size_MHz": 31.9, "highest_NQR_line_MHz": 16.2}, "Cl9": {"Vzz_1e21_V_per_m2": 53.3, "asymmetry": 0.08, "isotope": "35Cl", "quadrupole_coupling_size_MHz": 105, "highest_NQR_line_MHz": 52.7}, "Cl10": {"Vzz_1e21_V_per_m2": 55.6, "asymmetry": 0.05, "isotope": "35Cl", "quadrupole_coupling_size_MHz": 110, "highest_NQR_line_MHz": 55.0}, "Cl11": {"Vzz_1e21_V_per_m2": 50.2, "asymmetry": 0.04, "isotope": "35Cl", "quadrupole_coupling_size_MHz": 99.1, "highest_NQR_line_MHz": 49.6}, "Cl12": {"Vzz_1e21_V_per_m2": 47.4, "asymmetry": 0.09, "isotope": "35Cl", "quadrupole_coupling_size_MHz": 93.6, "highest_NQR_line_MHz": 46.9}, "Cl13": {"Vzz_1e21_V_per_m2": -9.32, "asymmetry": 0.56, "isotope": "35Cl", "quadrupole_coupling_size_MHz": 18.4, "highest_NQR_line_MHz": 9.67}, "Cl14": {"Vzz_1e21_V_per_m2": 53.2, "asymmetry": 0.02, "isotope": "35Cl", "quadrupole_coupling_size_MHz": 105, "highest_NQR_line_MHz": 52.5}}}, "ground_state": {"method": "r²SCAN+rVV10", "program": "dft", "energy_above_hull_meV_per_atom": 47, "magnetic_order": "none"}, "notes_on_the_results": {"notes": ["By Löwdin's projections, Bi's p orbital along the axis of Vzz holds 0.67 electrons, and the two across it 0.60 each on average. These counts move charge from anions to cations, so they compare only between sites with like neighbours, and to about 0.03 electron. In our tests an imbalance of under 0.2 electron followed the gradient poorly.", "Where the asymmetry is near 1, Vzz's sign and axis say little.", "The remaining notes are on the crystal's structure and ground state.", "The crystal's relaxation moved far from the starting structure."]}, "run_times": {"this_property": ["r²SCAN+rVV10 single point with electric field gradients (16 atoms, 100 k-points, 800 eV cutoff): 65 s on 16 vCPUs (Intel Xeon).", "r²SCAN+rVV10 single point (16 atoms, 100 k-points): 44 s on 16 vCPUs (Intel Xeon).", "Together these used 29 vCPU-minutes."]}}